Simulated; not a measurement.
{"formula": "Ga4GeSb2Se", "space_group": "I-42m", "property": "band gap under pressure", "method": {"name": "r²SCAN+rVV10, from cells of slightly less and more volume with the shape and atoms relaxed, at 0 K", "program": "dft", "known_error": "In our tests of r²SCAN on nine mostly stiff crystals without moments, the gap's dE/d ln V was on average 1.0 eV from the measured one and its dE/dP 7 meV per GPa, though a soft crystal's error per GPa can be many times that."}, "notes": ["The remaining notes are on the crystal's structure and ground state.", "The ground state's two gaps alone don't show whether spin–orbit coupling has inverted the bands.", "With spin–orbit coupling a gap in r²SCAN+rVV10 is usually too narrow, unless the bands are inverted, so it needn't be nearer the real one than the gap without."], "caution": "Some of these results are doubtful; see the notes after them.", "structure": {"cell": {"a": 5.921, "c": 11.854}, "sites": [["Ga", "8i", 0.2395, 0.2395, 0.1182], ["Ge", "2a", 0, 0, 0], ["Sb", "4d", 0, 0.5, 0.25], ["Se", "2b", 0, 0, 0.5]], "relaxed_in": "r²SCAN+rVV10", "starting_structure": "a calculated one from the Alexandria database"}, "values": {"gap_slope_with_pressure_meV_per_GPa": 70.0, "gap_slope_with_log_volume_eV": -4.04, "least_direct_gap_slope_with_log_volume_eV": -4.04, "hydrostatic_bulk_modulus_GPa": 57.7}, "ground_state": {"method": "r²SCAN+rVV10", "program": "dft", "energy_above_hull_meV_per_atom": 27, "band_gap_eV": 0.37, "band_gap_with_spin_orbit_eV": 0.19, "magnetic_order": "none"}, "notes_on_the_results": {"notes": ["With 1% less and more volume (steps of 0.01 in ln V), and the shape and atoms relaxed, the pressure changes by +0.59 and −0.57 GPa, which is a bulk modulus of 57.7 GPa. Each 1% of volume changes a by 0.34% and c by 0.32%.", "The r²SCAN+rVV10 gap changes by +39 meV when squeezed and by −42 meV when stretched, so dE/d ln V is −4.04 eV and dE/dP is 70.0 meV per GPa.", "The gap stays direct, so the least direct gap has nearly the same slope.", "Spin–orbit coupling may invert the bands, and these values, which leave it out, could then be far off.", "The remaining notes are on the crystal's structure and ground state.", "In r²SCAN+rVV10, a gap as narrow as this crystal's is often half the real one, or less."]}, "run_times": {"this_property": ["r²SCAN+rVV10 relaxation in a fixed cell, 5 runs (8 atoms, 200 k-points): from 7 s (1 step) to 11 s (3 steps) on 16 vCPUs (AMD EPYC), summing to 47 s.", "r²SCAN+rVV10 single point with band energies, 3 runs (8 atoms, 147 k-points, bands at 37 k-points): 13 to 17 s each on 4 vCPUs (AMD EPYC), summing to 44 s.", "Together these used 15 vCPU-minutes."]}}